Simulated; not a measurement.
{"formula": "ZrPdPb", "space_group": "F-43m", "property": "spin–orbit splittings at the band edges", "method": {"name": "r²SCAN with spin–orbit coupling", "program": "dft", "known_error": "In our tests on 11 semiconductors with no atom heavier than tellurium, r²SCAN's split-off energies were typically 5% under the measured ones (in Carrier and Wei, arXiv:cond-mat/0403409), while its gaps are usually too narrow, and its spin splittings have had only one test against measurement (Sakano et al., arXiv:1205.3005)."}, "notes": ["The bands, and so the gap, were made self-consistent with spin–orbit coupling, with no atom moved.", "Coordinates of k are in the reciprocal axes of the conventional cell.", "The remaining notes are on the crystal's structure and ground state.", "Without spin–orbit coupling, the gap in r²SCAN of a compound of Pb, Bi or Po can be far wider than the real one, as it is in PbTe and Bi₂Te₃."], "values": {"r²SCAN_gap_without_the_coupling_eV": 0.44, "r²SCAN_gap_with_the_coupling_eV": 0.41, "valence_top_at": "Γ", "conduction_bottom_at": "near k = (1, 0.03, 0)", "valence_split_off_energy_eV": 0.18, "valence_spin_splitting_meV": 0, "conduction_spin_splitting_meV": 32, "conduction_spin_splitting_coefficient_α_eV_Å": 0.6}, "structure": {"cell": {"a": 6.439}, "sites": [["Zr", "4a", 0, 0, 0], ["Pd", "4c", 0.25, 0.25, 0.25], ["Pb", "4b", 0.5, 0.5, 0.5]], "relaxed_in": "r²SCAN", "starting_structure": "a calculated one, made by putting other elements into a structure from the Materials Project or the Crystallography Open Database and relaxing it with the learned potential PET-OMat"}, "ground_state": {"method": "r²SCAN", "program": "dft", "energy_above_hull_meV_per_atom": 0, "magnetic_order": "none"}, "notes_on_the_results": {"notes": ["Without the coupling, the valence edge at Γ is a threefold level. With it, the edge there is fourfold, counting spins, and a twofold level lies 178 meV lower, which is the split-off energy.", "Without the coupling, the conduction edge isn't a threefold level that lies clear of the other bands, so it gets no split-off energy.", "Spins at the valence edge: the band's two branches lie within 1 meV of each other. At Γ the level is fourfold, or nearly, so no one linear coefficient describes it.", "Spins at the conduction edge: the band's two branches lie 32 meV apart. The edge lies 0.027 Å⁻¹ from X, where time reversal makes them meet, and 9.1 meV lower than the band there. Near X they part by 2αk, with a linear coefficient α of 0.60 eV Å across [1 0 0] and next to nothing along it. The spins turn the opposite way to k as k goes round the point, in Dresselhaus's pattern. Their component along any one axis makes up at most 50% of their squared length, with each direction of k weighted by its splitting squared. The points that are equivalent to it, or nearly, have other axes, and over them all the share is 33%. Rashba's pattern makes up 0% of the spins' squared length, with the same weights."]}, "run_times": {"this_property": ["r²SCAN+SOC single point with band energies (3 atoms, 6×6×6 k-mesh, with a search for the band edges over many further k-points): 9 s on 4 vCPUs (AMD EPYC)."]}}